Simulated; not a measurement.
{"series": "A free film of polar orthorhombic (Pca2₁) Hf0.5Zr0.5O2 with (001) faces, 8 layers of cations thick, at its crystal's own lattice, with 2 × (H2O taken up) on each face of the cell", "what_changes": "what cancels the polarisation's bound charge", "about": "These values are gathered from the members' own records, and the series may have further members that aren't given here. A pair of members is compared in the methods that have both. The methods disagree on it if two put it in opposite orders, each by more than any stated margin, and it's otherwise too close to tell if one is within that margin. Signs are counted likewise. A percentage is null where the mean size is within the margin. Agreement between methods doesn't show that they're right.", "quantities": [{"quantity": "the film's energy over the compound's usual crystal, against free H2O at 0 K, in meV per cation", "methods_and_checks": [{"for": ["nothing"], "about": "Single points, in VASP unless another code is named, on r²SCAN+rVV10 structures that the learned potential PET-MAD searched, at 0 K with static nuclei. One-shot HSE06 is HSE06's energy and levels on r²SCAN+rVV10's orbitals, without self-consistency. r²SCAN+rVV10's adsorption energies of water, with no vibrations, against 10 heats measured on oxides' powders: 39% off on average (our mark is 25%), and 10 are too large in size; the changes between them are 59% off (mark 50%), and 26 of 33 go the right way. This missed our marks. r²SCAN+rVV10's adsorption energies of water and ammonia, with no vibrations, against 6 from thermal desorption off single faces of TiO2 and MgO: 24% off on average (our mark is 25%), and 5 are too large in size; the changes between them are 40% off (mark 50%), and 6 of 6 go the right way. This met our marks. r²SCAN+rVV10's surface energies with water, against 7 measured on powders: 62% off on average (our mark is 25%), and 0 are too large in size; the changes between them are 92% off (mark 50%), and 13 of 17 go the right way. This missed our marks. A search with twice the effort, from another seed, found a lower form, by over 0.02 J/m², in 3 of 34 films with an ending or moved ions that keep their phase. The largest gain was 0.09 J/m², or 8% of their mean surface energy. The records give the forms so found, but a film with no such start may have missed as much."}, {"for": ["1 × (H⁺ taken off on the polarisation's positive face and H⁺ added on its negative one)"], "about": "Single points, in VASP unless another code is named, on r²SCAN+rVV10 structures that the learned potential PET-MAD searched, at 0 K with static nuclei. One-shot HSE06 is HSE06's energy and levels on r²SCAN+rVV10's orbitals, without self-consistency. It hasn't been checked against measurements. A search with twice the effort, from another seed, found a lower form, by over 0.02 J/m², in 3 of 34 films with an ending or moved ions that keep their phase. The largest gain was 0.09 J/m², or 8% of their mean surface energy. The records give the forms so found, but a film with no such start may have missed as much."}], "members": [{"member": "nothing", "note": "It has left its phase, as it was cut, and its middle fits the monoclinic (P2₁/c) crystal.", "r²SCAN+rVV10": 15.5, "r²SCAN": 12.6, "PBEsol": 1.8, "LDA": -85.8, "one-shot HSE06": 27.6, "HSE06": 26.3}, {"member": "1 × (H⁺ taken off on the polarisation's positive face and H⁺ added on its negative one)", "r²SCAN+rVV10": -0.1, "r²SCAN": 7.8, "PBEsol": -4.5, "LDA": -83.0, "one-shot HSE06": 46.2, "HSE06": 45.7}], "agreement": {"margin": 3.0, "all methods": {"on_each_member's_sign": {"agree": 0, "disagree": 2}, "on_each_pair's_order": {"agree": 0, "disagree": 1}}, "r²SCAN against r²SCAN+rVV10": {"on_each_member's_sign": {"agree": 1, "disagree": 0, "too_close_to_tell": 1}, "on_each_pair's_order": {"agree": 1, "disagree": 0}, "mean_difference": 2.5, "mean_absolute_difference_as_percent_of_the_mean_size": 69.2, "mean_absolute_difference_in_changes_between_members_as_percent_of_their_mean_size": 69.2}, "PBEsol against r²SCAN+rVV10": {"on_each_member's_sign": {"agree": 0, "disagree": 0, "too_close_to_tell": 2}, "on_each_pair's_order": {"agree": 1, "disagree": 0}, "mean_difference": -9.05, "mean_absolute_difference_as_percent_of_the_mean_size": 116.0, "mean_absolute_difference_in_changes_between_members_as_percent_of_their_mean_size": 59.6}, "LDA against r²SCAN+rVV10": {"on_each_member's_sign": {"agree": 0, "disagree": 1, "too_close_to_tell": 1}, "on_each_pair's_order": {"agree": 0, "disagree": 0, "too_close_to_tell": 1}, "mean_difference": -92.1, "mean_absolute_difference_as_percent_of_the_mean_size": 1180.8, "mean_absolute_difference_in_changes_between_members_as_percent_of_their_mean_size": 117.9}, "one-shot HSE06 against r²SCAN+rVV10": {"on_each_member's_sign": {"agree": 1, "disagree": 0, "too_close_to_tell": 1}, "on_each_pair's_order": {"agree": 0, "disagree": 1}, "mean_difference": 29.2, "mean_absolute_difference_as_percent_of_the_mean_size": 374.4, "mean_absolute_difference_in_changes_between_members_as_percent_of_their_mean_size": 219.2}, "HSE06 against r²SCAN+rVV10": {"on_each_member's_sign": {"agree": 1, "disagree": 0, "too_close_to_tell": 1}, "on_each_pair's_order": {"agree": 0, "disagree": 1}, "mean_difference": 28.3, "mean_absolute_difference_as_percent_of_the_mean_size": 362.8, "mean_absolute_difference_in_changes_between_members_as_percent_of_their_mean_size": 224.4}}}, {"quantity": "the film's gap, in eV", "methods_and_checks": ["Single points, in VASP unless another code is named, on r²SCAN+rVV10 structures that the learned potential PET-MAD searched, at 0 K with static nuclei. One-shot HSE06 is HSE06's energy and levels on r²SCAN+rVV10's orbitals, without self-consistency. The crystals' ionisation energies in HSE06, one-shot or self-consistent, against 9 from photoemission on oxides and GaN: 7% off on average (our mark is 10%), and 3 are too large in size; the changes between them are 71% off (mark 50%), and 24 of 27 go the right way. This missed our marks. A search with twice the effort, from another seed, found a lower form, by over 0.02 J/m², in 3 of 34 films with an ending or moved ions that keep their phase. The largest gain was 0.09 J/m², or 8% of their mean surface energy. The records give the forms so found, but a film with no such start may have missed as much. With hydrogen on the faces, the levels depend on which of several nearly tied arrangements is lowest. In 33 of our first 94 watered films with several forms, those within 0.1 eV of each other differed by over 0.5 eV in the vacuum's step, and by up to 1.9 eV, or 30% of an ionisation energy. One-shot gaps are wider than self-consistent ones by 10% in TiO2, 32% in CeO2, and within 5% of them in our other compounds that had both."], "members": [{"member": "nothing", "note": "It has left its phase, as it was cut, and its middle fits the monoclinic (P2₁/c) crystal.", "r²SCAN+rVV10": 4.4, "one-shot HSE06": 5.15, "HSE06": 5.05}, {"member": "1 × (H⁺ taken off on the polarisation's positive face and H⁺ added on its negative one)", "r²SCAN+rVV10": 4.33, "one-shot HSE06": 5.59, "HSE06": 5.18}], "agreement": {"margin": 0.05, "all methods": {"on_each_member's_sign": {"agree": 2, "disagree": 0}, "on_each_pair's_order": {"agree": 0, "disagree": 1}}, "one-shot HSE06 against r²SCAN+rVV10": {"on_each_member's_sign": {"agree": 2, "disagree": 0}, "on_each_pair's_order": {"agree": 0, "disagree": 1}, "mean_difference": 1.0, "mean_absolute_difference_as_percent_of_the_mean_size": 23.0, "mean_absolute_difference_in_changes_between_members_as_percent_of_their_mean_size": 728.6}, "HSE06 against r²SCAN+rVV10": {"on_each_member's_sign": {"agree": 2, "disagree": 0}, "on_each_pair's_order": {"agree": 0, "disagree": 1}, "mean_difference": 0.75, "mean_absolute_difference_as_percent_of_the_mean_size": 17.2, "mean_absolute_difference_in_changes_between_members_as_percent_of_their_mean_size": 285.7}}}, {"quantity": "the vacuum's level beside the polarisation's negative face, over that beside its positive one, in eV", "methods_and_checks": ["Single points, in VASP unless another code is named, on r²SCAN+rVV10 structures that the learned potential PET-MAD searched, at 0 K with static nuclei. One-shot HSE06 is HSE06's energy and levels on r²SCAN+rVV10's orbitals, without self-consistency. It hasn't been checked against measurements. A search with twice the effort, from another seed, found a lower form, by over 0.02 J/m², in 3 of 34 films with an ending or moved ions that keep their phase. The largest gain was 0.09 J/m², or 8% of their mean surface energy. The records give the forms so found, but a film with no such start may have missed as much. With hydrogen on the faces, the levels depend on which of several nearly tied arrangements is lowest. In 33 of our first 94 watered films with several forms, those within 0.1 eV of each other differed by over 0.5 eV in the vacuum's step, and by up to 1.9 eV, or 30% of an ionisation energy."], "members": [{"member": "nothing", "note": "It has left its phase, as it was cut, and its middle fits the monoclinic (P2₁/c) crystal.", "r²SCAN+rVV10": 0.0, "r²SCAN": 0.0, "PBEsol": 0.0, "LDA": 0.0}, {"member": "1 × (H⁺ taken off on the polarisation's positive face and H⁺ added on its negative one)", "r²SCAN+rVV10": -0.69, "r²SCAN": -0.7, "PBEsol": -0.58, "LDA": -0.61}], "agreement": {"margin": 0.05, "all methods": {"on_each_member's_sign": {"agree": 1, "disagree": 0, "too_close_to_tell": 1}, "on_each_pair's_order": {"agree": 1, "disagree": 0}}, "r²SCAN against r²SCAN+rVV10": {"on_each_member's_sign": {"agree": 1, "disagree": 0, "too_close_to_tell": 1}, "on_each_pair's_order": {"agree": 1, "disagree": 0}, "mean_difference": -0.005, "mean_absolute_difference_as_percent_of_the_mean_size": 1.4, "mean_absolute_difference_in_changes_between_members_as_percent_of_their_mean_size": 1.4}, "PBEsol against r²SCAN+rVV10": {"on_each_member's_sign": {"agree": 1, "disagree": 0, "too_close_to_tell": 1}, "on_each_pair's_order": {"agree": 1, "disagree": 0}, "mean_difference": 0.055, "mean_absolute_difference_as_percent_of_the_mean_size": 15.9, "mean_absolute_difference_in_changes_between_members_as_percent_of_their_mean_size": 15.9}, "LDA against r²SCAN+rVV10": {"on_each_member's_sign": {"agree": 1, "disagree": 0, "too_close_to_tell": 1}, "on_each_pair's_order": {"agree": 1, "disagree": 0}, "mean_difference": 0.04, "mean_absolute_difference_as_percent_of_the_mean_size": 11.6, "mean_absolute_difference_in_changes_between_members_as_percent_of_their_mean_size": 11.6}}}]}